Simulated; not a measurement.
{"film": "amorphous In–Ga–Zn oxide (In:Ga:Zn = 1:1:2)", "defect": "two H in an oxygen vacancy", "method": "Plane-wave PAW DFT in VASP 6.6.1, with the potentials In_d, Ga_d_GW, Zn, O and H, at 450 eV, in a periodic amorphous cell of about 72 metal atoms, made self-consistent at the one k-point (¼, ¼, ¼). Each run begins with a rough one in PBEsol, which in a charged cell gives a BRMIX warning, as it starts from neutral atoms. Every run is a single point at a structure that r²SCAN relaxed in our DFT code, in a cell that a learned potential had quenched. A defect's structure is a minimum from a search about one site. It needn't be the lowest there, nor its charge the stable one. The cell has one defect for about 100 O, and a uniform background cancels any charge. Its O are matched to the perfect film's by the least movement, which also names any vacant site, and a distance from the defect is from the nearest of that site and its H. r²SCAN and LAK are meta-GGAs, and HSE06 is a screened hybrid. A shift is a core electron's binding energy, as XPS sees it, less its element's mean in the perfect cell. An initial-state shift has no hole, and is that of the depth of r²SCAN's 1s level, for the metals too. A shift with the hole comes from the cost in total energy of taking an electron from one atom's O 1s, In 3d, Ga 2p or Zn 2p shell and out of the cell, while the valence electrons relax, without spin, and the atoms and the other core electrons are held. That cost less the 1s level's depth is set against its mean over eight O, or two atoms of that metal, drawn at random from the perfect cell, and the difference is added to the initial-state shift. A defect's cell is aligned with the perfect one on the levels of the half of the atoms that lie furthest from the defect. The atoms described are any hydroxyl's O, the nearest metal to any H on metal and, where electrons are trapped, the nearby metal or pair of metals whose spheres gain most s electrons in r²SCAN. Beside an H, those must also match the metals that hold the electrons in our DFT code. If that leaves no O or no metal, the most changed one is added, which is that within 4 Å whose 1s level the defect moves most, up or down. In, Ga and Zn count as bonded to O within 2.65, 2.35 and 2.5 Å, and to H within 2.45, 2.2 and 2.25, and H to O within 1.3.", "film's_making": "The film is modelled by 8 cubic, periodic and stoichiometric cells of 162 atoms, with no surface and no hydrogen of their own. A learned potential cooled each from a melt, at 30 K/ps from 1,900 to 700 K, at no pressure. Most compositions were cooled more slowly, but those like this one then tend to crystallise. r²SCAN relaxed the cells to zero pressure, though a cube keeps a shear stress of about 1 GPa, and aged them: it put a vacancy (neutral, and +2) or a proton at each O, or a hydride beside each metal atom, relaxed, undid that and relaxed again, and kept any form that was over 0.04 eV lower with no O–O or metal–metal bond. A wider search can still find lower ones. A sputtered or ALD film isn't made so, and its structure may differ.", "known_errors": "An initial-state shift can have the wrong sign beside a defect: in our first 450 or so defects, r²SCAN's hole added 0.4 to 1.0 eV at a hydroxyl, and took 0.3 to 1.0 eV from a metal with trapped electrons, 0.2 ± 0.1 from a hydride's metal and 0.1 ± 0.2 from an O beside a vacancy. Beside a charged defect that was alone, with no free carriers, the shifts would be roughly 0.2 eV higher for each positive charge and lower for each negative one, which can be 100% of them, and that isn't added. The few drawn atoms leave the zero of the shifts with a hole unsure by about 0.04 eV, or 8% of a shift of 0.5 eV. In five defects' cells, a cutoff of 600 eV or four k-points moved r²SCAN's shifts by at most 0.01 eV, or 2% of their mean size. Between gases, such shifts were within about 5% of those of PySCF with all electrons, though each metal had only two or three gases. No larger cell was tried, and no second code has repeated a film.", "lab_check": "Against hydroxyls' measured O 1s shifts in eight crystalline hydroxides and oxyhydroxides, r²SCAN's were 14% (0.16 eV) off on average, mostly too small, which passes our bar of 25%. LAK's and HSE06's were 12% off. In amorphous InGaZnO₄, ZnGa₂O₄ and ZnAl₂O₄, seven separations of O 1s from a metal's line, less the same in that metal's own oxide, were 92% (0.23 eV) off in r²SCAN, which misses that bar, though the sources themselves scatter by 0.1 to 0.3 eV. The shifts of metal–metal bonds in GaSe and InSe had the right sign and were 33% too small, but are too few for a test. No shift at a vacancy or a hydride was checked.", "series": "XPS shifts: pairs of H in oxygen vacancies in amorphous In–Ga–Zn oxide (In:Ga:Zn = 1:1:2)", "cell": {"name": "cell 6, site 116", "atoms_with_no_defect": "In18 Ga18 Zn36 O90", "side_Å": 12.8, "film's_density_g/cm³": 5.67}, "charge": "+2", "hydrogen_is": "one H on metal and a hydroxyl", "metals_about_the_vacant_site_in_the_perfect_film": "InZn3", "atoms_within_4_Å_of_the_defect_or_described_below,_by_their_numbers_in_this_cell,_xyz_in_Å": "the vacant site: 0.16 0.39 -0.26; H 161: 0.00 0.00 0.00; H 162: -2.56 2.66 1.90; O 91: -2.53 1.82 1.36; O 95: -2.51 4.16 2.71; Zn 38: 1.33 -0.72 0.88; In 6: -1.41 -0.95 -0.85; Zn 62: -0.61 1.42 1.25; Zn 65: 1.01 2.22 -1.58; Zn 67: -2.93 2.25 -0.51; O 82: 0.05 2.85 0.11; O 86: 0.33 0.36 2.52; Zn 63: -4.26 4.60 1.98; O 118: -2.03 0.90 -1.67; Ga 25: -2.21 3.82 4.43; O 115: 2.66 0.59 1.08; O 153: -0.19 -1.82 -2.27; In 14: -4.22 0.19 2.01; O 154: 1.34 -2.52 1.09; O 127: 0.80 1.05 -3.21; O 109: -5.53 1.84 1.61; O 142: -2.90 -0.98 0.67; Zn 61: -1.36 5.66 1.93; O 139: -4.91 4.38 0.25; O 126: -0.44 3.21 4.50; O 146: -5.28 4.06 3.60; O 140: -2.84 -0.43 3.58; O 104: -1.70 5.61 0.07; Zn 47: 1.08 -0.80 -3.52; O 110: -2.66 2.27 5.48; Ga 24: 2.08 1.11 2.75; Zn 71: -1.17 4.21 -1.08; O 135: 2.93 2.53 -1.48; In 15: -1.24 1.57 -3.54; O 157: -4.62 1.53 -1.06; Zn 39: -3.59 0.71 4.96; Ga 26: -6.08 2.41 3.28; O 133: -0.30 3.43 -2.59; Zn 55: 3.88 1.38 -0.12; Zn 53: 1.03 3.97 1.32; O 150: -5.27 0.95 4.04; O 137: -3.11 3.79 -1.80; O 138: -1.49 -2.69 2.53; In 4: -0.75 -1.14 3.74", "atoms": [{"line": "O 1s of atom 91", "is": "a hydroxyl's O", "neighbours_(and_how_many_O_each_metal_has)": "Zn at 1.96 Å (3 O), Zn at 1.96 Å (4 O), In at 2.44 Å (6 O); H at 0.997 Å", "from_the_defect_Å": 1.0, "in_the_perfect_film": "Zn at 1.91 Å (4 O), Zn at 1.96 Å (4 O), In at 2.20 Å (6 O), Zn at 2.25 Å (5 O)", "moved_from_there_Å": 0.21, "initial-state_shift_in_r²SCAN_eV": 1.33, "of_which_the_change_from_the_perfect_film_eV": 1.31, "shift_with_the_hole_eV": {"r²SCAN": 1.93, "LAK": 2.07, "HSE06": 1.96}}, {"line": "Zn 2p of atom 38", "is": "the nearest metal to an H on metal", "neighbours": "O at 1.81, 1.89 and 2.21 Å; H at 1.75 Å; nearest metal Ga at 2.73 Å", "from_the_defect_Å": 1.75, "in_the_perfect_film": "O at 1.83, 1.92, 1.93 and 2.30 Å; nearest metal Ga at 2.73 Å", "moved_from_there_Å": 0.1, "initial-state_shift_in_r²SCAN_eV": 0.76, "of_which_the_change_from_the_perfect_film_eV": 0.98, "shift_with_the_hole_eV": {"r²SCAN": 0.44, "LAK": 0.41, "HSE06": 0.46}}], "other_atoms_within_4_Å": {"columns": "the atom (and its neighbours), its distance from the defect in Å, its initial-state shift in r²SCAN, and the change in that from the perfect film, in eV", "rows": ["O 95 (GaZn2) 1.70 0.64 0.73", "In 6 (4 O and 1 H, was 5 O) 1.90 0.49 0.50", "Zn 62 (3 O and 1 H, was 4 O) 1.98 1.16 1.06", "Zn 65 (4 O, was 5 O) 2.41 0.65 0.58", "Zn 67 (4 O) 2.47 0.45 0.21", "O 82 (Zn4) 2.49 0.78 0.78", "O 86 (InGaZn2) 2.57 0.53 0.40", "Zn 63 (4 O, was 5 O) 2.58 0.11 0.34", "O 118 (In2Zn2) 2.65 -0.05 0.13", "Ga 25 (4 O) 2.81 1.10 0.30", "O 115 (GaZn2) 2.85 0.04 0.39", "O 153 (In2Zn2) 2.92 -0.06 0.10", "In 14 (6 O) 2.98 0.40 0.19", "O 154 (InZn2) 3.06 -0.51 0.13", "O 127 (InZn3) 3.09 0.38 0.33", "O 109 (In2Ga, was In2GaZn) 3.10 -0.33 -0.04", "O 142 (In2Ga) 3.13 0.07 0.15", "Zn 61 (4 O) 3.22 0.05 0.25", "O 139 (InGaZn) 3.35 -0.19 0.25", "O 126 (InGa2) 3.40 0.40 0.06", "O 146 (Ga2Zn) 3.50 0.07 0.31", "O 140 (In2Zn2) 3.53 -0.09 0.09", "O 104 (GaZn2) 3.57 0.21 0.24", "Zn 47 (4 O) 3.59 -0.13 0.07", "O 110 (Ga2Zn2) 3.61 1.27 0.03", "Ga 24 (4 O) 3.62 0.03 0.23", "Zn 71 (4 O) 3.63 0.79 0.40", "O 135 (In2Zn2) 3.71 0.62 0.11", "In 15 (6 O) 3.75 0.16 0.13", "O 157 (In2Zn2) 3.78 -0.21 0.16", "Zn 39 (4 O) 3.78 0.11 0.02", "Ga 26 (4 O) 3.80 -0.21 0.07", "O 133 (InGaZn2) 3.85 0.35 0.17", "Zn 55 (4 O) 3.85 0.01 0.07", "Zn 53 (4 O) 3.86 0.63 0.30", "O 150 (InGaZn2) 3.86 -0.03 0.09", "O 137 (InGaZn2) 3.91 0.23 0.11", "O 138 (In2Ga) 3.98 -0.16 0.10", "In 4 (6 O) 3.98 0.04 0.04"]}, "initial-state_shifts_in_r²SCAN_of_the_cell's_88_O_other_than_a_hydroxyl's": {"mean_change_from_the_perfect_film_of_the_22_within_4_Å_eV": 0.22, "greatest_eV": {"here": 1.45, "at_the_same_sites_in_the_perfect_film": 1.36}, "number_over_+0.8_eV": {"here": 3, "at_the_same_sites_in_the_perfect_film": 3}}, "rough_addition_to_the_shifts_beside_the_defect_if_it_were_alone,_with_no_background_or_free_carriers,_as_a_point_charge_in_the_film's_calculated_static_permittivity_eV": 0.47, "mean_seconds_for_one_hole_on_16_vCPUs,_with_the_last_two_starting_from_r²SCAN's_orbitals": {"the start in PBEsol": 265, "r²SCAN": 484, "LAK": 528, "HSE06": 2752}, "run_times": ["r²SCAN ground state, with core levels and field gradients, in VASP, 2 runs (162 to 163 atoms): 575 to 777 s each on 16 vCPUs (AMD EPYC).", "single points with a core hole in r²SCAN, then LAK, then HSE06, in VASP, 2 runs (163 atoms): 3,732 to 4,328 s each on 16 vCPUs (AMD EPYC, Intel Xeon).", "LAK ground state, with core levels and field gradients, in VASP (163 atoms): 687 s on 16 vCPUs (Intel Xeon).", "HSE06 ground state, with core levels and field gradients, in VASP (163 atoms): 2,277 s on 16 vCPUs (Intel Xeon)."]}